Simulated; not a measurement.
{"material": "amorphous SiO₂/largely crystalline HfO₂ with an oxide layer of 75% Pr and 25% P", "family": "dipole layers between amorphous silica and largely crystalline hafnia", "design": {"dopant": "Pr", "codopant": "P", "share": 25}, "added_cations_1e14_per_cm2": {"P": 1.81, "Pr": 5.44}, "method": "Learned potentials made this structure. NEP89 quenched the two films, and PET-MAD relaxed them, and then, with every mass set to 25 u, melted the middle of the stack at 5000 K, held it at 3200 K for 4.5 ps, cooled it to 1400 K in 9 ps and then to 100 K, and relaxed it. r²SCAN in our DFT code at 500 eV (PAW, Γ point, dipole correction) then relaxed it for up to 12 steps, towards 0.12 eV/Å. Atoms tagged 0 stayed where the potentials put them, and those tagged 2 moved as one body. The undoped stacks' and crystalline oxides' values were calculated beforehand in our DFT code, with the same PAW files. A threshold shift is the vacuum step of a blank, which is the same stack with a layer of HfO₂, less this stack's. The learned potential is poor for open 4f shells, so it melted La in place of Pr, and only the DFT relaxation tells the two apart. There Pr is trivalent, with its 4f electrons held in the core, so their levels are left out of the gap. In trials with P alone, no chain of bonds joined the silica to the hafnia in 3 of 16 cells. The shift of such a cell is that of two separate faces with the oxide between them, and not of a bonded gate stack.", "check_against_measurements": "This method missed its check: for six elements, differences between mean shifts were 0.32 V off, where 0.25 was allowed and predicting no change gives 0.44. That supports a large change's direction, and not its size. The other quantities are unchecked. No measured shift was compared for P. No measured shift was compared for Pr.", "limits": "There is no silicon channel, gate metal or fixed charge, and the layer was put at the interface by hand. The potentials have no explicit long-range electrostatics. PET-MAD's energies favour large dipoles more than r²SCAN's do, so it probably exaggerates differences between layers. The slab's free faces can set its gap. The melt's height is fixed by an assumed volume for each oxide, which the added thickness mostly repeats.", "note": "This is one small glass. Its step scatters from glass to glass by 0.6 to 1.2 V, depending on the layer, so only the mean of many is a prediction. A state's shares are as our DFT code divides it among the atoms, and another division would give other shares.", "caution": "Some of these results are doubtful; see the notes after them.", "zero_of_the_shifts": "The blank only adds HfO₂ to HfO₂, which should shift nothing, yet its vacuum step lies 0.26 ± 0.05 V from that of the stack with no layer, for an unknown cause. So the zero of these shifts is unsure by about that much, and those from the blank were mostly more negative than the measured ones.", "threshold_shift_of_all_cells_V": {"mean": -0.484, "standard_error": 0.085, "cells": 127, "mean_from_the_stack_with_no_layer": -0.223}, "r2SCAN": {"vacuum_step_hafnia_less_silica_eV": -1.819, "slab_gap_eV": 3.283, "highest_filled_state_shares": {"Si": 0.03, "O": 0.94, "Hf": 0.0, "Pr": 0.03, "P": 0.0}, "lowest_empty_state_shares": {"Si": 0.0, "O": 0.44, "Hf": 0.56, "Pr": 0.0, "P": 0.0}, "threshold_shift_V": 0.659, "largest_force_left_eV_per_angstrom": 0.18, "dopants": {"P": {"effective_coordination_number": 3.96, "oxygen_bond_angstrom": 1.544, "share_of_its_oxygens_on_Si": 0.12, "share_of_its_oxygens_on_Hf": 0.25}, "Pr": {"effective_coordination_number": 4.98, "oxygen_bond_angstrom": 2.42, "share_of_its_oxygens_on_Si": 0.46, "share_of_its_oxygens_on_Hf": 0.33}}, "Si_O_Si_bridges": 42, "oxygens_on_one_Si": 12, "O_O_bonds": 0}, "structure_from_the_learned_potentials": {"cell_angstrom": [10.5, 10.5, 30.0], "elements": "Si Si O O Si O Si O Si Si O O O O O O Si O O Si O O Si O O O O O Si O O O O Si O O Si Si O O Si O Si Si O O Si Si O O O O O O Si O O O O O O O Si O O Si O Si Si O O Si O O O O O O Hf O Hf O O O Hf O O O O O O O Hf O O Hf O O O Hf O Hf Hf Hf Hf O Hf O Hf Hf O Hf O O O O O Hf O O Hf Hf O O Hf Hf O O O O O O O O O Hf Hf O O O Hf O Hf Hf Pr O Pr O Pr P O O O Pr Pr O P O O O O O O Pr O O", "tags": "0101000011100001110111100100111111100110000111000101011000111001111011102221111221112111112212221111212212212112212121122121211112111222112111121111111111111111111111", "positions_angstrom": [[4.026, 0.804, 6.122], [9.205, 3.834, 10.639], [7.85, 9.579, 5.276], [7.545, 6.805, 9.924], [6.425, 9.243, 6.033], [7.815, 1.216, 8.49], [9.622, 6.257, 5.951], [5.628, 2.714, 8.769], [3.686, 8.725, 9.92], [3.444, 2.839, 11.664], [1.793, 5.691, 11.799], [0.784, 2.546, 5.431], [5.471, 4.987, 5.482], [0.204, 5.222, 5.25], [9.85, 6.064, 7.57], [4.908, 7.745, 9.211], [6.934, 2.089, 9.502], [0.401, 0.154, 11.585], [6.724, 6.075, 7.543], [6.159, 6.59, 9.053], [10.198, 4.361, 9.507], [3.633, 3.493, 10.203], [3.098, 5.584, 12.783], [9.876, 7.841, 5.604], [8.093, 5.905, 5.441], [4.563, 9.722, 10.868], [2.8, 4.302, 5.37], [1.184, 4.244, 7.443], [8.725, 6.728, 11.098], [6.532, 1.114, 10.74], [1.556, 6.203, 9.173], [1.638, 1.584, 9.614], [9.976, 2.524, 11.226], [4.695, 4.002, 9.067], [5.456, 5.265, 9.698], [3.598, 0.368, 7.655], [8.024, 10.09, 8.399], [1.401, 6.81, 10.673], [2.637, 7.839, 10.811], [4.524, 2.376, 5.966], [1.084, 0.961, 5.734], [5.212, 10.276, 5.649], [9.383, 9.387, 5.846], [2.207, 6.962, 15.386], [1.747, 0.029, 15.369], [1.937, 2.332, 12.031], [1.238, 4.073, 5.832], [2.177, 0.593, 8.444], [4.113, 4.438, 7.623], [2.51, 5.794, 14.294], [6.049, 7.687, 5.635], [2.501, 9.624, 9.201], [2.629, 0.649, 5.253], [8.261, 9.583, 9.889], [6.618, 7.618, 16.468], [6.734, 9.429, 7.636], [9.28, 9.691, 7.451], [1.032, 0.646, 7.322], [7.79, 3.331, 10.067], [4.326, 6.535, 12.517], [0.652, 7.176, 15.672], [10.432, 10.447, 5.152], [4.257, 4.004, 6.065], [9.081, 8.165, 18.421], [8.2, 7.677, 12.293], [0.835, 1.574, 11.072], [2.967, 6.336, 16.709], [0.467, 5.274, 8.464], [5.413, 0.36, 11.666], [10.305, 7.221, 10.794], [2.983, 8.359, 14.858], [6.55, 6.152, 5.948], [5.491, 9.754, 24.036], [7.957, 8.334, 22.693], [2.941, 9.877, 24.149], [1.235, 8.23, 18.414], [8.877, 10.346, 14.542], [0.24, 1.166, 22.127], [2.802, 3.297, 18.832], [10.464, 9.905, 24.192], [9.793, 1.33, 23.839], [5.44, 3.852, 15.355], [0.149, 8.221, 22.113], [7.936, 3.637, 15.505], [9.56, 4.668, 23.706], [4.165, 3.13, 20.355], [3.214, 1.316, 18.92], [9.165, 4.896, 18.214], [1.327, 6.524, 20.422], [0.188, 4.651, 22.025], [3.052, 6.535, 24.076], [7.981, 4.482, 22.522], [5.706, 4.449, 20.056], [0.556, 2.994, 23.985], [8.426, 6.36, 24.167], [6.712, 9.939, 22.466], [6.326, 4.993, 18.148], [5.982, 1.07, 18.337], [5.421, 4.952, 22.042], [4.773, 5.035, 16.85], [5.52, 1.278, 22.23], [2.665, 9.813, 18.801], [4.196, 8.217, 23.587], [1.886, 2.99, 22.46], [7.867, 1.086, 19.083], [2.709, 8.244, 22.173], [1.597, 9.94, 22.542], [5.475, 8.208, 21.93], [4.248, 1.03, 23.84], [0.327, 1.104, 19.913], [6.67, 8.844, 15.46], [9.618, 8.009, 23.744], [0.366, 6.42, 24.048], [3.755, 7.827, 19.16], [2.786, 4.782, 22.232], [9.316, 10.291, 20.004], [5.773, 1.721, 24.848], [2.347, 6.523, 18.688], [6.719, 2.738, 20.157], [8.643, 2.94, 24.548], [6.922, 6.309, 22.649], [10.278, 4.51, 19.872], [8.031, 0.85, 23.118], [1.27, 4.691, 18.485], [4.315, 4.918, 23.741], [5.51, 8.395, 19.883], [0.935, 0.433, 18.16], [1.36, 2.939, 20.369], [6.703, 10.141, 20.406], [3.472, 2.994, 23.91], [9.404, 2.528, 19.571], [9.314, 6.387, 20.269], [3.917, 5.108, 18.921], [5.544, 6.746, 24.023], [2.726, 1.126, 22.318], [1.679, 6.444, 22.478], [7.989, 6.465, 18.636], [1.386, 9.84, 20.497], [6.004, 4.273, 24.527], [5.452, 6.661, 15.845], [5.02, 1.281, 20.048], [4.187, 9.94, 20.21], [10.325, 8.256, 19.936], [6.833, 2.787, 23.608], [6.894, 0.696, 15.279], [8.444, 0.605, 17.291], [8.739, 10.088, 12.058], [0.767, 3.393, 15.383], [6.112, 7.463, 13.424], [6.783, 3.843, 14.488], [6.616, 6.485, 20.352], [3.433, 3.432, 16.938], [6.911, 5.174, 13.764], [10.04, 9.632, 16.392], [2.566, 2.499, 14.888], [6.705, 2.561, 13.662], [3.103, 9.818, 15.496], [3.448, 9.534, 16.968], [6.251, 10.136, 12.835], [3.589, 3.994, 12.82], [8.903, 5.148, 11.554], [6.369, 7.943, 18.069], [4.172, 0.176, 14.865], [9.802, 4.961, 15.922], [4.381, 1.584, 12.035], [7.991, 6.738, 16.516]]}, "structure_after_r2SCAN": {"cell_angstrom": [10.5, 10.5, 30.0], "elements": "Si Si O O Si O Si O Si Si O O O O O O Si O O Si O O Si O O O O O Si O O O O Si O O Si Si O O Si O Si Si O O Si Si O O O O O O Si O O O O O O O Si O O Si O Si Si O O Si O O O O O O Hf O Hf O O O Hf O O O O O O O Hf O O Hf O O O Hf O Hf Hf Hf Hf O Hf O Hf Hf O Hf O O O O O Hf O O Hf Hf O O Hf Hf O O O O O O O O O Hf Hf O O O Hf O Hf Hf Pr O Pr O Pr P O O O Pr Pr O P O O O O O O Pr O O", "tags": "0101000011100001110111100100111111100110000111000101011000111001111011102221111221112111112212221111212212212112212121122121211112111222112111121111111111111111111111", "positions_angstrom": [[4.026, 0.804, 6.122], [9.198, 3.85, 10.635], [7.85, 9.579, 5.276], [7.515, 6.814, 9.933], [6.425, 9.243, 6.033], [7.815, 1.216, 8.49], [9.622, 6.257, 5.951], [5.628, 2.714, 8.769], [3.666, 8.72, 9.876], [3.405, 2.862, 11.654], [1.784, 5.701, 11.741], [0.784, 2.546, 5.431], [5.471, 4.987, 5.482], [0.204, 5.222, 5.25], [9.85, 6.064, 7.57], [4.88, 7.728, 9.179], [6.942, 2.102, 9.492], [0.376, 0.156, 11.584], [6.724, 6.075, 7.543], [6.144, 6.585, 9.042], [10.218, 4.378, 9.53], [3.599, 3.528, 10.198], [3.069, 5.617, 12.749], [9.876, 7.841, 5.604], [8.093, 5.905, 5.441], [4.561, 9.741, 10.776], [2.8, 4.302, 5.37], [1.184, 4.244, 7.443], [8.708, 6.74, 11.082], [6.549, 1.132, 10.735], [1.548, 6.238, 9.142], [1.635, 1.576, 9.622], [9.957, 2.532, 11.221], [4.687, 4.0, 9.068], [5.458, 5.257, 9.694], [3.598, 0.368, 7.655], [8.024, 10.09, 8.399], [1.389, 6.838, 10.641], [2.628, 7.861, 10.81], [4.524, 2.376, 5.966], [1.084, 0.961, 5.734], [5.212, 10.276, 5.649], [9.383, 9.387, 5.846], [1.885, 7.097, 15.2], [1.332, 0.19, 15.228], [1.896, 2.339, 12.034], [1.238, 4.073, 5.832], [2.177, 0.593, 8.444], [4.113, 4.438, 7.623], [2.41, 5.909, 14.217], [6.049, 7.687, 5.635], [2.468, 9.604, 9.164], [2.629, 0.649, 5.253], [8.236, 9.557, 9.874], [6.214, 7.858, 16.355], [6.734, 9.429, 7.636], [9.28, 9.691, 7.451], [1.032, 0.646, 7.322], [7.796, 3.35, 10.037], [4.353, 6.498, 12.494], [0.308, 7.229, 15.417], [10.432, 10.447, 5.152], [4.257, 4.004, 6.065], [8.672, 8.372, 18.318], [8.194, 7.677, 12.303], [0.805, 1.573, 11.061], [2.618, 6.586, 16.583], [0.467, 5.274, 8.464], [5.376, 0.382, 11.591], [10.284, 7.231, 10.779], [2.578, 8.536, 14.677], [6.55, 6.152, 5.948], [5.077, 9.934, 23.869], [7.543, 8.515, 22.527], [2.528, 10.058, 23.983], [0.817, 8.408, 18.226], [8.668, 10.429, 14.425], [-0.172, 1.357, 21.965], [2.414, 3.483, 18.63], [10.05, 10.086, 24.026], [9.379, 1.511, 23.673], [5.166, 4.129, 15.196], [-0.262, 8.395, 21.956], [7.534, 3.42, 15.627], [9.146, 4.849, 23.54], [3.763, 3.321, 20.167], [2.82, 1.496, 18.735], [8.81, 5.124, 17.999], [0.916, 6.729, 20.258], [-0.221, 4.827, 21.856], [2.639, 6.716, 23.91], [7.567, 4.663, 22.356], [5.293, 4.645, 19.882], [0.142, 3.174, 23.819], [8.012, 6.541, 24.0], [6.299, 10.12, 22.3], [5.934, 5.215, 17.983], [5.592, 1.244, 18.177], [5.01, 5.126, 21.878], [4.386, 5.255, 16.665], [5.107, 1.459, 22.064], [2.275, 9.998, 18.634], [3.782, 8.398, 23.421], [1.472, 3.17, 22.294], [7.475, 1.248, 18.898], [2.295, 8.425, 22.007], [1.184, 10.121, 22.376], [5.05, 8.392, 21.78], [3.834, 1.211, 23.674], [-0.077, 1.292, 19.75], [6.261, 9.073, 15.347], [9.204, 8.19, 23.578], [-0.048, 6.601, 23.882], [3.335, 8.01, 19.047], [2.372, 4.963, 22.066], [8.917, 10.485, 19.874], [5.36, 1.902, 24.681], [1.948, 6.712, 18.521], [6.312, 2.937, 19.989], [8.23, 3.121, 24.382], [6.508, 6.49, 22.483], [9.881, 4.68, 19.674], [7.618, 1.031, 22.952], [0.9, 4.876, 18.342], [3.902, 5.098, 23.575], [5.096, 8.578, 19.743], [0.536, 0.6, 18.004], [0.966, 3.109, 20.198], [6.295, 10.308, 20.247], [3.058, 3.175, 23.744], [9.005, 2.714, 19.378], [8.905, 6.543, 20.117], [3.525, 5.291, 18.739], [5.13, 6.927, 23.857], [2.312, 1.307, 22.152], [1.265, 6.625, 22.312], [7.605, 6.648, 18.486], [0.985, 10.021, 20.334], [5.59, 4.454, 24.361], [5.116, 6.858, 15.676], [4.62, 1.473, 19.869], [3.786, 10.135, 20.047], [9.941, 8.426, 19.792], [6.419, 2.968, 23.442], [6.714, 0.874, 15.103], [8.079, 0.698, 17.148], [8.732, 10.042, 12.041], [0.29, 3.638, 15.146], [6.074, 7.58, 13.38], [6.57, 3.923, 14.518], [6.22, 6.673, 20.214], [3.048, 3.627, 16.729], [7.119, 5.28, 14.021], [9.738, 9.723, 16.328], [2.1, 2.638, 14.722], [6.432, 2.783, 13.527], [2.704, 9.989, 15.32], [3.04, 9.699, 16.8], [6.179, 10.15, 12.784], [3.485, 4.005, 12.833], [8.875, 5.16, 11.551], [5.952, 8.14, 17.944], [3.747, 0.369, 14.685], [9.237, 5.154, 15.609], [4.34, 1.594, 11.943], [7.622, 7.029, 16.381]]}, "notes_on_the_results": {"known_limit": "Where our DFT code holds a lanthanide's 4f shell in the core, it uses pslibrary's PAW files with an added f projector. That projector was set by agreement with VASP, so a repeat in VASP isn't wholly independent. "}, "run_times": ["melt and quench of 2 cells with the learned potential PET-MAD, 64 runs (166 atoms): 2,110 to 5,185 s each on 4 vCPUs (AMD EPYC, Intel Xeon).", "r²SCAN relaxation in our DFT code, 127 runs (166 atoms): 153 to 1,042 s each on 16 vCPUs (AMD EPYC, Intel Xeon).", "HSE06 single point in our DFT code, 4 runs (166 atoms): 473 to 722 s each on 16 vCPUs (AMD EPYC)."]}